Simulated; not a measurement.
{"formula": "Li9Fe3O2F14", "space_group": "P-1", "property": "Bader charges", "method": {"name": "r²SCAN+U (U = 2.5 eV on Fe), with Bader's analysis of the density", "program": "our DFT code", "known_error": "In our tests on over 100 crystals, our DFT code's and VASP's mean charges of an element differed by 0.01 e in the median, and by about 0.3 e at most, in perchlorates, where our DFT code's match a calculation with all the electrons."}, "notes": ["Sites are numbered by element in the order of the structure's list, and are given only where an element's atoms differ by 0.05 e or more.", "A Bader charge is not an oxidation state: in a salt it's usually smaller, and in an alloy it also counts how the atoms share the space.", "Our own script averages the atoms' charges, and gives any maximum of the density on a bond between two like atoms of a non-metal or metalloid to those atoms.", "The remaining notes are on the crystal's structure and ground state.", "In our tests on five chlorides and bromides, the gap in r²SCAN with a U was up to 1.5 eV too narrow. We have tested no fluoride, whose gap may be several eV too narrow.", "r²SCAN+U can choose the wrong magnetic order, or give one to a crystal that really has none."], "values": {"mean_charges_e": {"Li": 0.91, "Fe": 2.03, "O": -1.29, "F": -0.84}, "charges_of_unlike_sites_e": {"Fe1": 1.98, "Fe2": 2.12, "Fe3": 1.99, "F1": -0.81, "F2": -0.85, "F3": -0.82, "F4": -0.82, "F5": -0.9, "F6": -0.84, "F7": -0.83}, "mean_basin_volumes_Å3": {"Li": 3.0, "Fe": 7.4, "O": 15.4, "F": 14.5}}, "structure": {"cell": {"a": 5.795, "b": 5.873, "c": 10.087, "alpha": 91.02, "beta": 105.95, "gamma": 119.23}, "sites": [["Li", "1a", 0, 0, 0], ["Li", "1d", 0.5, 0, 0], ["Li", "1g", 0, 0.5, 0.5], ["Li", "2i", 0.0289, 0.7679, 0.7589], ["Li", "2i", 0.3607, 0.4063, 0.8062], ["Li", "2i", 0.3786, 0.9213, 0.3077], ["Fe", "1b", 0, 0, 0.5], ["Fe", "1c", 0, 0.5, 0], ["Fe", "1h", 0.5, 0.5, 0.5], ["O", "2i", 0.2455, 0.3495, 0.5999], ["F", "2i", 0.2261, 0.3776, 0.118], ["F", "2i", 0.2321, 0.8691, 0.6221], ["F", "2i", 0.2329, 0.8547, 0.1119], ["F", "2i", 0.2346, 0.6193, 0.881], ["F", "2i", 0.2433, 0.0962, 0.883], ["F", "2i", 0.2413, 0.6016, 0.3767], ["F", "2i", 0.2458, 0.1272, 0.3699]], "relaxed_in": "r²SCAN+U (U = 2.5 eV on Fe)", "starting_structure": "a calculated one from the Materials Project"}, "ground_state": {"method": "r²SCAN+U", "program": "our DFT code", "energy_above_hull_meV_per_atom": 52, "magnetic_order": "antiferromagnetic"}, "run_times": {"this_property": ["Our DFT code, r²SCAN+U single point with Bader charges (56 atoms, 84 k-points, spin-polarised): 5.2 min on 16 vCPUs (Intel Xeon)."]}}